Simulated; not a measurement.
{"formula": "Co2Rh4Ir5", "space_group": "C2/m", "property": "altermagnetism and spin splitting", "method": {"name": "r²SCAN", "program": "dft", "known_error": "Its classing of a given order agreed with a second analysis for all 137 antiferromagnets in our tests, so it is as sure as the calculated order and structure."}, "notes": ["The values leave out spin–orbit coupling.", "The remaining notes are on the crystal's structure and ground state.", "r²SCAN puts the magnetic metals Cr, Fe and Co too low in energy beside many of their compounds, so one that has been made can seem unstable, most of all where that element is among its competing phases.", "r²SCAN can give a metal moments that are too large, or that the real one lacks, and can choose the wrong order."], "values": {"is_altermagnet": false, "largest_spin_moment_within_a_sphere_μB": 2.06}, "structure": {"cell": {"a": 17.52, "b": 2.685, "c": 6.547, "beta": 104.66}, "sites": [["Co", "4i", 0.0898, 0, 0.7283], ["Rh", "4i", 0.181, 0, 0.456], ["Rh", "4i", 0.4563, 0, 0.6333], ["Ir", "2a", 0, 0, 0], ["Ir", "4i", 0.2748, 0, 0.1834], ["Ir", "4i", 0.3643, 0, 0.9142]], "relaxed_in": "r²SCAN", "starting_structure": "a calculated one from the Alexandria database"}, "ground_state": {"method": "r²SCAN", "program": "dft", "energy_above_hull_meV_per_atom": 43, "magnetic_order": "antiferromagnetic"}, "notes_on_the_results": {"notes": ["In the calculated order, spins are parallel out to 4.61 Å, and opposed in all of the Co–Co pairs at 5.31 Å and in none at 5.37 Å. The real crystal's pattern can be another.", "It isn't an altermagnet, since a translation takes one spin's atoms to the other's, which makes the two spins' bands the same at every k-point. None of the orders that were searched is one."]}}